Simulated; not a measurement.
{"material": "amorphous SiO₂/largely crystalline HfO₂ with an oxide layer of 75% Al and 25% Lu", "family": "dipole layers between amorphous silica and largely crystalline hafnia", "design": {"dopant": "Al", "codopant": "Lu", "share": 25}, "added_cations_1e14_per_cm2": {"Al": 5.44, "Lu": 1.81}, "method": "Learned potentials made this structure. NEP89 quenched the two films, and PET-MAD relaxed them, and then, with every mass set to 25 u, melted the middle of the stack at 5000 K, held it at 3200 K for 4.5 ps, cooled it to 1400 K in 9 ps and then to 100 K, and relaxed it. r²SCAN at 500 eV (PAW, Γ point, dipole correction) then relaxed it for up to 12 steps, towards 0.12 eV/Å. Atoms tagged 0 stayed where the potentials put them, and those tagged 2 moved as one body. The undoped stacks' and crystalline oxides' values were calculated beforehand in the DFT code, with the same PAW files. A threshold shift is the vacuum step of a blank, which is the same stack with a layer of HfO₂, less this stack's.", "check_against_measurements": "This method missed its check: for six elements, differences between mean shifts were 0.32 V off, where 0.25 was allowed and predicting no change gives 0.44. That supports a large change's direction, and not its size. The other quantities are unchecked. Measured with Al alone, in other stacks: +40 mV for each 10¹⁴/cm² (Suarez-Segovia et al., IEEE Electron Device Letters), and +0.12 V for 0.56 nm of its oxide (Zheng et al., IEEE Transactions on Electron Devices, 2022). No measured shift was compared for Lu.", "limits": "There is no silicon channel, gate metal or fixed charge, and the layer was put at the interface by hand. The potentials have no explicit long-range electrostatics. PET-MAD's energies favour large dipoles more than r²SCAN's do, so it probably exaggerates differences between layers. The slab's free faces can set its gap. The melt's height is fixed by an assumed volume for each oxide, which the added thickness mostly repeats.", "note": "This is one small glass. Its step scatters from glass to glass by 0.6 to 1.2 V, depending on the layer, so only the mean of many is a prediction. A state's shares are as the DFT code divides it among the atoms, and another division would give other shares.", "zero_of_the_shifts": "The blank only adds HfO₂ to HfO₂, which should shift nothing, yet its vacuum step lies 0.26 ± 0.05 V from that of the stack with no layer, for an unknown cause. So the zero of these shifts is unsure by about that much, and those from the blank were mostly more negative than the measured ones. This layer's mean shift is negative from the blank and positive from the stack with no layer, so the calculation doesn't show which way it moves a threshold.", "threshold_shift_of_all_cells_V": {"mean": -0.041, "standard_error": 0.077, "cells": 127, "mean_from_the_stack_with_no_layer": 0.223}, "r2SCAN": {"vacuum_step_hafnia_less_silica_eV": -2.414, "slab_gap_eV": 3.96, "highest_filled_state_shares": {"Si": 0.03, "O": 0.88, "Hf": 0.0, "Al": 0.0, "Lu": 0.09}, "lowest_empty_state_shares": {"Si": 0.0, "O": 0.38, "Hf": 0.62, "Al": 0.0, "Lu": 0.0}, "threshold_shift_V": 0.013, "largest_force_left_eV_per_angstrom": 0.217, "dopants": {"Al": {"effective_coordination_number": 4.2, "oxygen_bond_angstrom": 1.782, "share_of_its_oxygens_on_Si": 0.38, "share_of_its_oxygens_on_Hf": 0.67}, "Lu": {"effective_coordination_number": 3.89, "oxygen_bond_angstrom": 2.109, "share_of_its_oxygens_on_Si": 0.89, "share_of_its_oxygens_on_Hf": 0.11}}, "Si_O_Si_bridges": 40, "oxygens_on_one_Si": 16, "O_O_bonds": 0}, "structure_from_the_learned_potentials": {"cell_angstrom": [10.5, 10.5, 29.0], "elements": "Si O O O O O Si Si Si O O Si O O O O Si O Si O O Si Si O O O Si O O Si O O Si Si O Si O Si O O Si Si Si O O O O O Si O O O O O O O O O Si O O O Si O Si O Si O O O Si O Hf Hf Hf O O O O O O O O O O O O Hf Hf Hf O O Hf Hf Hf O Hf Hf O Hf Hf O O O O O Hf O O O Hf Hf O Hf O O O Hf O Hf O O O O O O O O Hf O O O O O O Hf Hf Hf O Hf O O O O O O O O Al O O O O O Al O Al O Al Lu Al Al Lu O", "tags": "11100010111010010101100000010100011110001100100101010010101101101001010122221122211221111112112221212121112211112111221221111222221221212221112211111111111111111111", "positions_angstrom": [[9.15, 5.805, 11.516], [10.462, 3.112, 13.997], [5.22, 1.035, 10.814], [1.648, 9.165, 5.836], [3.771, 7.743, 5.458], [7.476, 1.032, 6.099], [8.583, 0.916, 10.944], [8.667, 5.42, 8.512], [9.715, 3.213, 12.564], [5.681, 0.383, 13.438], [5.764, 4.886, 14.563], [5.131, 8.196, 6.245], [7.903, 10.094, 11.466], [7.151, 5.95, 8.392], [3.136, 3.356, 7.402], [2.502, 4.724, 11.923], [9.757, 3.975, 6.49], [8.277, 7.056, 11.918], [4.71, 3.02, 7.374], [0.078, 8.395, 13.791], [1.751, 4.428, 9.497], [0.182, 9.459, 6.452], [2.316, 7.725, 6.155], [6.136, 0.165, 8.121], [9.752, 8.157, 6.115], [8.655, 4.036, 7.679], [6.038, 0.501, 6.562], [8.807, 1.936, 12.199], [9.465, 2.635, 5.685], [1.21, 4.65, 11.013], [4.958, 1.707, 6.436], [1.26, 6.576, 5.735], [10.224, 6.617, 6.3], [1.692, 8.735, 13.648], [10.092, 9.574, 16.146], [6.262, 3.35, 14.355], [3.554, 1.85, 12.815], [5.891, 5.716, 7.404], [1.317, 1.88, 8.703], [0.708, 3.971, 7.207], [6.011, 1.38, 9.385], [4.84, 6.298, 14.483], [0.189, 0.71, 8.862], [9.818, 6.382, 7.871], [8.041, 8.772, 14.668], [0.458, 9.828, 8.028], [9.933, 0.17, 5.736], [7.521, 1.658, 9.901], [9.016, 1.282, 6.453], [0.657, 10.218, 18.271], [6.062, 6.858, 6.23], [10.088, 0.569, 10.345], [9.345, 1.273, 8.073], [4.539, 5.926, 8.295], [3.585, 7.348, 10.213], [2.402, 7.455, 7.765], [8.826, 5.15, 10.065], [9.585, 5.311, 5.562], [5.08, 1.447, 12.359], [0.353, 3.317, 11.407], [4.741, 8.423, 7.816], [2.474, 7.751, 12.622], [9.605, 8.418, 15.095], [5.104, 2.772, 8.918], [3.887, 7.508, 11.834], [5.697, 9.625, 5.739], [1.774, 3.389, 8.272], [0.288, 5.955, 11.356], [5.662, 4.224, 6.804], [3.516, 5.826, 15.304], [3.788, 7.325, 8.572], [5.106, 8.502, 11.997], [4.459, 4.5, 23.102], [7.959, 9.752, 23.12], [6.209, 1.836, 22.005], [7.959, 0.72, 21.728], [2.722, 7.418, 19.992], [2.693, 2.952, 14.988], [6.211, 8.458, 23.489], [4.46, 3.247, 21.517], [7.963, 8.502, 21.535], [0.909, 4.731, 16.623], [1.924, 2.302, 17.464], [6.207, 5.647, 23.534], [6.206, 0.401, 23.541], [8.081, 4.653, 17.058], [6.134, 1.931, 19.93], [2.806, 5.571, 17.331], [4.424, 8.222, 19.307], [6.493, 5.892, 18.052], [6.176, 7.123, 19.85], [4.459, 0.72, 21.72], [0.764, 2.843, 15.752], [1.129, 3.032, 19.292], [4.459, 9.754, 23.117], [0.959, 0.721, 21.721], [0.959, 4.501, 23.107], [8.212, 3.414, 19.434], [4.461, 8.499, 21.533], [6.315, 0.688, 18.311], [7.958, 4.5, 23.105], [2.533, 4.512, 19.126], [2.709, 0.404, 23.538], [5.643, 7.603, 14.909], [8.249, 10.184, 18.312], [4.164, 4.02, 17.312], [2.711, 7.09, 22.014], [9.706, 3.208, 23.48], [7.728, 2.974, 14.803], [8.853, 4.588, 12.579], [4.408, 3.174, 19.315], [1.134, 8.5, 19.336], [9.712, 8.46, 23.49], [7.824, 8.394, 19.319], [9.772, 8.045, 19.798], [1.174, 0.905, 15.279], [7.96, 5.975, 21.722], [9.708, 1.838, 22.009], [5.946, 9.602, 19.417], [9.711, 7.091, 22.015], [2.711, 5.648, 23.535], [3.06, 9.249, 18.165], [4.582, 1.633, 17.882], [9.7, 2.054, 19.858], [1.129, 6.974, 17.962], [2.71, 3.208, 23.473], [0.954, 3.248, 21.523], [9.71, 0.403, 23.542], [2.709, 1.837, 22.003], [7.959, 3.248, 21.52], [2.778, 2.034, 19.952], [9.709, 5.648, 23.535], [0.961, 5.973, 21.721], [4.464, 6.648, 17.947], [0.96, 8.498, 21.533], [9.906, 5.903, 17.506], [0.959, 9.755, 23.116], [6.21, 7.09, 22.013], [6.208, 3.206, 23.474], [1.962, 10.008, 16.562], [6.225, 4.382, 19.304], [9.984, 4.366, 18.988], [4.46, 5.973, 21.716], [2.709, 8.46, 23.487], [7.481, 2.298, 17.862], [5.296, 2.422, 15.343], [6.903, 7.877, 17.407], [9.526, 7.03, 15.925], [6.729, 8.604, 15.862], [9.65, 1.943, 16.72], [6.205, 10.264, 16.276], [3.58, 0.585, 15.573], [2.176, 8.597, 15.241], [2.043, 10.207, 13.136], [5.284, 0.641, 15.111], [4.465, 6.21, 12.871], [3.666, 2.44, 16.522], [5.748, 2.966, 12.823], [2.5, 1.085, 14.071], [3.606, 4.057, 13.366], [8.214, 2.992, 16.449], [9.66, 0.234, 17.426], [7.107, 8.621, 12.539], [8.308, 6.409, 18.771]]}, "structure_after_r2SCAN": {"cell_angstrom": [10.5, 10.5, 29.0], "elements": "Si O O O O O Si Si Si O O Si O O O O Si O Si O O Si Si O O O Si O O Si O O Si Si O Si O Si O O Si Si Si O O O O O Si O O O O O O O O O Si O O O Si O Si O Si O O O Si O Hf Hf Hf O O O O O O O O O O O O Hf Hf Hf O O Hf Hf Hf O Hf Hf O Hf Hf O O O O O Hf O O O Hf Hf O Hf O O O Hf O Hf O O O O O O O O Hf O O O O O O Hf Hf Hf O Hf O O O O O O O O Al O O O O O Al O Al O Al Lu Al Al Lu O", "tags": "11100010111010010101100000010100011110001100100101010010101101101001010122221122211221111112112221212121112211112111221221111222221221212221112211111111111111111111", "positions_angstrom": [[9.203, 5.742, 11.512], [10.549, 3.126, 13.91], [5.263, 0.888, 10.676], [1.648, 9.165, 5.836], [3.771, 7.743, 5.458], [7.476, 1.032, 6.099], [8.591, 0.901, 10.876], [8.667, 5.42, 8.512], [9.721, 3.144, 12.513], [5.916, 0.217, 13.246], [6.161, 4.736, 14.369], [5.131, 8.196, 6.245], [7.897, 10.05, 11.283], [7.151, 5.95, 8.392], [3.136, 3.356, 7.402], [2.489, 4.511, 11.978], [9.757, 3.975, 6.49], [8.389, 7.021, 11.924], [4.71, 3.02, 7.374], [0.397, 8.143, 13.79], [1.795, 4.421, 9.505], [0.182, 9.459, 6.452], [2.316, 7.725, 6.155], [6.136, 0.165, 8.121], [9.752, 8.157, 6.115], [8.655, 4.036, 7.679], [6.038, 0.501, 6.562], [8.829, 1.842, 12.19], [9.465, 2.635, 5.685], [1.23, 4.56, 11.017], [4.958, 1.707, 6.436], [1.26, 6.576, 5.735], [10.224, 6.617, 6.3], [1.984, 8.466, 13.561], [10.537, 9.581, 16.048], [6.574, 3.181, 14.125], [3.768, 1.705, 12.686], [5.891, 5.716, 7.404], [1.317, 1.88, 8.703], [0.708, 3.971, 7.207], [6.049, 1.381, 9.321], [5.244, 6.13, 14.182], [0.189, 0.71, 8.862], [9.818, 6.382, 7.871], [8.432, 8.707, 14.604], [0.458, 9.828, 8.028], [9.933, 0.17, 5.736], [7.535, 1.724, 9.884], [9.016, 1.282, 6.453], [1.032, 10.075, 18.21], [6.062, 6.858, 6.23], [10.108, 0.565, 10.341], [9.345, 1.273, 8.073], [4.539, 5.926, 8.295], [3.602, 7.311, 10.197], [2.402, 7.455, 7.765], [8.86, 5.139, 10.054], [9.585, 5.311, 5.562], [5.29, 1.305, 12.206], [0.306, 3.25, 11.308], [4.741, 8.423, 7.816], [2.757, 7.337, 12.71], [9.965, 8.353, 15.101], [5.104, 2.772, 8.918], [4.079, 7.338, 11.756], [5.697, 9.625, 5.739], [1.774, 3.389, 8.272], [0.341, 5.87, 11.403], [5.662, 4.224, 6.804], [3.921, 5.745, 15.029], [3.788, 7.325, 8.572], [5.217, 8.41, 11.928], [4.825, 4.108, 22.74], [8.325, 9.36, 22.759], [6.574, 1.444, 21.644], [8.325, 0.328, 21.366], [3.105, 7.093, 19.662], [3.067, 3.169, 14.993], [6.576, 8.066, 23.128], [4.826, 2.855, 21.156], [8.328, 8.11, 21.173], [1.174, 4.427, 16.6], [2.333, 1.854, 17.099], [6.572, 5.255, 23.173], [6.571, 0.009, 23.18], [8.491, 4.327, 16.912], [6.492, 1.591, 19.6], [3.146, 5.276, 16.962], [4.767, 7.94, 18.954], [6.728, 5.526, 17.761], [6.458, 6.786, 19.527], [4.825, 0.328, 21.358], [1.138, 2.703, 15.439], [1.482, 2.733, 18.931], [4.824, 9.362, 22.756], [1.324, 0.329, 21.359], [1.324, 4.109, 22.746], [8.564, 3.152, 19.076], [4.827, 8.107, 21.172], [6.672, 0.374, 18.015], [8.323, 4.108, 22.744], [2.912, 4.152, 18.777], [3.074, 0.012, 23.176], [6.067, 7.454, 14.53], [8.587, 9.855, 18.061], [4.667, 3.82, 17.078], [3.076, 6.698, 21.653], [10.071, 2.816, 23.119], [8.01, 2.721, 14.579], [8.833, 4.507, 12.538], [4.772, 2.857, 19.002], [1.567, 8.218, 18.989], [10.078, 8.068, 23.129], [8.141, 8.032, 18.979], [10.192, 7.536, 19.233], [1.488, 0.84, 14.79], [8.325, 5.583, 21.36], [10.074, 1.446, 21.648], [6.318, 9.275, 19.118], [10.076, 6.699, 21.654], [3.076, 5.256, 23.174], [3.363, 9.048, 17.908], [4.953, 1.369, 17.551], [10.034, 1.656, 19.401], [1.641, 6.702, 17.628], [3.076, 2.816, 23.111], [1.32, 2.856, 21.162], [10.076, 0.011, 23.18], [3.075, 1.445, 21.642], [8.324, 2.856, 21.159], [3.112, 1.71, 19.606], [10.074, 5.256, 23.174], [1.326, 5.581, 21.36], [4.768, 6.382, 17.626], [1.325, 8.107, 21.172], [10.279, 5.754, 17.507], [1.325, 9.363, 22.755], [6.575, 6.698, 21.652], [6.573, 2.814, 23.113], [2.232, 10.084, 16.428], [6.59, 4.049, 19.063], [10.346, 4.141, 18.942], [4.826, 5.581, 21.355], [3.075, 8.068, 23.126], [7.856, 1.949, 17.512], [5.61, 2.246, 15.099], [7.169, 7.531, 17.136], [9.844, 7.022, 16.024], [7.066, 8.365, 15.652], [10.125, 1.806, 16.575], [6.437, 9.983, 16.043], [3.863, 0.485, 15.256], [2.53, 8.648, 15.106], [2.314, 9.809, 12.741], [5.577, 0.463, 14.922], [4.832, 5.98, 12.579], [4.057, 2.275, 16.228], [5.993, 2.8, 12.614], [2.801, 0.631, 13.688], [3.872, 3.934, 13.183], [8.641, 2.739, 16.167], [10.016, 0.175, 17.473], [7.226, 8.594, 12.491], [8.514, 6.036, 18.57]]}, "run_times": ["melt and quench of 2 cells with the learned potential PET-MAD, 64 runs (164 atoms): 2,126 to 6,002 s each on 4 vCPUs (AMD EPYC, Intel Xeon).", "r²SCAN relaxation, 128 runs (164 atoms): 113 to 1,000 s each on 16 vCPUs (AMD EPYC, Intel Xeon).", "HSE06 single point, 4 runs (164 atoms): 379 to 558 s each on 16 vCPUs (AMD EPYC)."]}